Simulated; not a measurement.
{"formula": "CoSb2O6", "space_group": "P4_2/mnm", "property": "the elastic constants, and the bulk, shear and Young's moduli, in a hybrid", "method": {"name": "small strains in a hybrid, starting from the crystal as relaxed in B3LYP", "program": "dft", "run_in": "B3LYP", "as_run": ["The DFT code strained the relaxed crystal in B3LYP. Its stresses aren't corrected for its coarse k-mesh, since we make no such correction for a magnetic insulator."], "in_general": "The crystal is strained slightly along each independent direction, in the hybrid that relaxed it and its own magnetic order. Each cell's atoms are relaxed on a coarse k-mesh, and r²SCAN's change of stress on a fine one corrects for that, except in a magnetic or correlated insulator, or where a strain nearly closes r²SCAN's gap. The moduli are Hill's means at 0 K. The DFT code relaxes the crystal and each strained cell's atoms, and gives the stresses. Our own scripts combine them and fit the constants."}, "notes": ["The DFT code strained the relaxed crystal in B3LYP. Its stresses aren't corrected for its coarse k-mesh, since we make no such correction for a magnetic insulator."], "values": {"bulk_modulus_in_GPa": 185, "shear_modulus_in_GPa": 98, "Young's_modulus_in_GPa": 249}, "structure": {"cell": {"a": 4.71, "c": 9.373}, "sites": [["Co", "2a", 0, 0, 0], ["Sb", "4e", 0, 0, 0.332], ["O", "4f", 0.3116, 0.3116, 0], ["O", "8j", 0.3011, 0.3011, 0.3262]], "relaxed_in": "B3LYP", "starting_structure": "a measured one from the Crystallography Open Database"}, "notes_on_the_results": {"notes": ["Elastic constants in GPa (atoms relaxed under strains of about 1%, x along a and y in the plane of a and b, averaged over magnetic domains): C₁₁ = 244, C₁₂ = 146, C₁₃ = 126, C₃₃ = 407, C₄₄ = 93.1, C₆₆ = 181.", "A polycrystal, by Hill's mean: bulk modulus 185 GPa, shear modulus 97.7 GPa, Young's modulus 249 GPa, Poisson's ratio 0.28."]}, "run_times": {"this_calculation": ["B3LYP relaxation in a fixed cell for the elastic constants, 7 runs (36 atoms, 12 k-points, spin-polarised): from 93 s (2 steps) to 4.0 min (5 steps) on 16 vCPUs (Intel Xeon), summing to 22 min."]}}